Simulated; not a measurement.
{"formula": "Li2AcRhH8", "space_group": "P-3m1", "property": "refractive index and optical absorption", "method": {"name": "r²SCAN by independent particles, moved to HSE06's gap, without excitons, local fields, phonons or spin–orbit coupling", "program": "dft", "known_error": "In our tests on 54 crystals with direct gaps over 1.2 eV, it missed the refractive index measured below the gap by 3% on average, while Abbe numbers were about a quarter too high, and absorption near the edge was often only half the measured."}, "notes": ["If this gap lies between the filled and the empty d levels of Rh, excitations within that shell can absorb light far below it.", "The onsets share the error of HSE06's gap. In our tests on 13 compounds of Ru, Rh or Os without moments, to which it gave under 2.3 eV, HSE06's gap was always wider than the measured one, by 0.35 eV on average.", "The remaining notes are on the crystal's structure and ground state.", "The gap in r²SCAN is typically 20 to 30% too narrow, by our tests."], "caution": "Some of these results are doubtful; see the notes after them.", "structure": {"cell": {"a": 4.588, "c": 6.521}, "sites": [["Li", "2d", "1/3", "2/3", 0.3968], ["Ac", "1a", 0, 0, 0], ["Rh", "1b", 0, 0, 0.5], ["H", "2d", "1/3", "2/3", 0.0694], ["H", "6i", 0.167, 0.833, 0.6484]], "relaxed_in": "r²SCAN", "starting_structure": "a calculated one from the Alexandria database"}, "values": {"refractive_index_at_long_wavelengths": 2.16, "electronic_permittivity": 4.66, "refractive_index_at_589_nm": 2.25, "refractive_index_at_589_nm_by_polarisation": {"across c": 2.23, "along c": 2.29}, "birefringence_at_long_wavelengths": 0.054, "birefringence_at_589_nm": 0.056, "abbe_number": 16, "onset_of_direct_absorption_at_1_per_μm_eV": 3.35, "onset_above_band_gap_eV": 0.44, "onset_of_direct_absorption_at_10_per_μm_eV": 3.98, "direct_absorption_at_589_nm_per_μm": 0, "efficiency_of_an_ideal_solar_cell_0.5_μm_thick_by_direct_absorption_percent": 1.7}, "ground_state": {"method": "r²SCAN", "program": "dft", "energy_above_hull_meV_per_atom": 0, "magnetic_order": "none"}, "notes_on_the_results": {"notes": ["Every transition is moved up by 0.59 eV, which makes the least direct gap 3.33 eV, as in HSE06. The band gap in HSE06 is 2.90 eV, and without phonons nothing is absorbed between the two.", "The transition across r²SCAN's least direct gap, at M, is allowed: its Kane energy 2|p|²/m is 1.19 eV, as a mean over polarisations (0.92 across c and 1.7 along c).", "The polarisations' onsets lie close together: their spread, from where one reaches 1 per μm to where all do, is 0.02 eV.", "Up to 10 eV, the mean ε₂, smoothed by 0.1 eV, has peaks of 6.1 at 6.3 eV, 5.9 at 7.0 eV and 5.4 at 8.5 eV.", "Sunlight (AM1.5G) offers 2.4 mA/cm² above the band gap of 2.90 eV, of which a film 500 nm thick on a mirror, with no reflection at its front, absorbs 0.7 by direct transitions. With only the radiative loss of a perfect absorber with that gap, a film's efficiency would be 1.7%. With so indirect a gap a real film also absorbs with a phonon's help, as silicon does, and could be far more efficient.", "Spin–orbit coupling, which is left out, narrows the least direct gap by 0.07 eV, and may move the onsets by as much."]}, "run_times": {"this_property": ["HSE06 single point with band energies (12 atoms, 100 k-points, bands at 3 k-points): 13 s on 16 vCPUs (AMD EPYC).", "r²SCAN single point with independent-particle optics, 2 runs (12 atoms, 144 k-points): 9 s (1 k-point for the optics, 35 empty bands) and 3.6 min (47 empty bands, k·p interpolation between the k-points) on 4 vCPUs (AMD EPYC).", "Together these used 19 vCPU-minutes."]}}